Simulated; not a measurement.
{"formula": "La2Ag2Zn15", "space_group": "R-3m", "property": "orbital make-up of the electronic states", "method": {"name": "r²SCAN, with Löwdin's projections of the states", "program": "our DFT code", "known_error": "In our tests on 61 crystals, our DFT code and VASP agreed within 0.05 eV on a centre and 1 point on a share nine times in ten, but another choice of orbitals often changes a share by 10 to 60% of itself, and typically moves a centre by 0.1 eV, or by 0.3 for an early metal's d and 0.7 for a metal's p."}, "notes": ["Our DFT code projects the states on free atoms' orbitals, made orthogonal by Löwdin's method, and our own script averages over energy, so counts and shares are approximate.", "A shell's centre is the mean energy of the middle 80% of its filled states, over all its element's atoms, and its marks are the means around their 10% and 90% points. Its count includes its share of the bonds, so a formally empty shell has one too.", "In our tests against measurement (in arXiv:1505.05245 and arXiv:2007.11150), r²SCAN put the d states of Zn and Cd 1.6 to 3.2 eV too high.", "Energies are from the Fermi level, and states are counted down to −12 eV, or −17 for La 5d and Zn 3d. A shell may have gaps between its marks, so its centre is a mean and needn't be a level. Weight in a distant band can pull a mark far out, and the centre too.", "Densities of states are of both spins, and are converged to about 5%, except beside narrow peaks and in dips. Those at the Fermi level are averaged over about 0.1 eV, so beside a steep edge they take in its tail.", "The d shell of La is wide enough to take in part of the neighbours' states, so its weight in the filled states and at the Fermi level can be too high.", "The f shell of La is empty in the free atom, so its count is mixed in from other states, and its weight in the filled states and at the Fermi level depends much on the projection."], "caution": "Some of these results are doubtful; see the notes after them.", "values": {"filled_shells": {"La 5d": {"electrons_per_atom": 3.2, "centre_eV": -2.03, "lower_mark_eV": -6.5, "upper_mark_eV": -0.3}, "La 4f": {"electrons_per_atom": 0.2, "centre_eV": -1.62, "lower_mark_eV": -6.0, "upper_mark_eV": -0.1}, "Ag 4d": {"electrons_per_atom": 9.8, "centre_eV": -5.23, "lower_mark_eV": -6.5, "upper_mark_eV": -4.2}, "Zn 3d": {"electrons_per_atom": 10.0, "centre_eV": -7.58, "lower_mark_eV": -8.2, "upper_mark_eV": -7.0}}, "states_at_the_fermi_level_per_eV_per_atom": 0.37, "mean_states_per_eV_per_atom_in_ranges_from_the_fermi_level": {"−1.5 to 0 eV": 0.38, "−0.3 to 0 eV": 0.37, "0 to 0.3 eV": 0.29, "0 to 1.5 eV": 0.26}, "shares_at_the_fermi_level_percent": {"La 5d": 31, "La 4f": 3, "Zn 3d": 2, "Ag 4d": 1, "the rest": 63}, "states_at_the_fermi_level_per_eV_per_atom_of_its_element": {"La 5d": 1.08, "La 4f": 0.11, "Ag 4d": 0.038, "Zn 3d": 0.008}}, "structure": {"cell": {"a": 9.089, "c": 13.26}, "sites": [["La", "6c", 0, 0, 0.3415], ["Ag", "6c", 0, 0, 0.1053], ["Zn", "9d", 0.5, 0, 0.5], ["Zn", "18f", 0.2898, 0, 0], ["Zn", "18h", 0.1638, 0.8362, 0.4891]], "relaxed_in": "r²SCAN", "starting_structure": "a calculated one from the Alexandria database"}, "ground_state": {"method": "r²SCAN", "program": "our DFT code", "energy_above_hull_meV_per_atom": 0, "magnetic_order": "none"}, "notes_on_the_results": {"notes": ["Within 1.5 eV of the Fermi level the density of states, per eV and atom and averaged over about 0.1 eV, is highest (0.48) at −0.85 eV. Within 1.5 eV of the Fermi level it is lowest (0.20) at +0.60 eV.", "The rest of the states lies in shells that aren't named, such as most elements' outer s, or in no orbital, as between the atoms. At the Fermi level it is so large that the named shells are a poor description. Most metals' empty p shells aren't projected on, so their neighbours' counts and shares take in part of that weight."]}, "run_times": {"this_property": ["Our DFT code, r²SCAN single point with density of states (19 atoms, 6×6×6 k-mesh, 10×10×10 k-mesh for the density of states): 55 s on 16 vCPUs (AMD EPYC)."]}}